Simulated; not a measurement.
{"formula": "Li3Co4O8", "space_group": "R-3m", "property": "band gap", "method": {"name": "HSE06, without phonons or spin–orbit coupling", "program": "dft", "known_error": "In our tests on 44 magnetic insulators of 3d metals, HSE06 missed the measured gap, mostly an edge of absorption, by 0.7 eV on average, and was usually too wide."}, "notes": ["Whether the gap is direct is judged in the zone of the magnetic cell, which is twice as large as the crystal's primitive cell and folds its bands.", "Excitations within a partly filled d shell can absorb light far below this gap.", "The remaining notes are on the crystal's structure and ground state.", "r²SCAN+U can choose the wrong magnetic order, or give one to a crystal that really has none."], "structure": {"cell": {"a": 5.602, "c": 14.161}, "sites": [["Li", "9d", 0.5, 0, 0.5], ["Co", "3a", 0, 0, 0], ["Co", "9e", 0.5, 0, 0], ["O", "6c", 0, 0, 0.2605], ["O", "18h", 0.1629, 0.8371, 0.0702]], "relaxed_in": "r²SCAN+U (U = 2.3 eV on Co)", "starting_structure": "a calculated one from the Alexandria database"}, "values": {"band_gap_eV": 2.62, "gap_type": "indirect", "least_direct_gap_eV": 2.78, "sizes_of_the_largest_moments_within_atomic_spheres_μB": {"Co": 1.01}}, "ground_state": {"method": "r²SCAN+U", "program": "dft", "energy_above_hull_meV_per_atom": 18, "band_gap_eV": 1.57, "magnetic_order": "antiferromagnetic"}, "run_times": {"this_property": ["HSE06 single point (30 atoms, 32 k-points, spin-polarised): 64 s on 16 vCPUs (Intel Xeon)."]}}